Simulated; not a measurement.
{"formula": "Mg3HgTe4", "space_group": "P-43m", "property": "point defect", "of": {"defect": "Hg on Mg's site"}, "method": {"name": "DD-RSH-CAM supercell at one k-point, with the atoms held where r²SCAN+rVV10 left them after a search in PBEsol, and corrected for its size", "program": "VASP 6.6.1, with our DFT code for the band gap and the permittivities, and pydefect 0.10.1 for the correction", "known_error": "This sort of defect wasn't checked systematically, but donors' levels deeper than 0.1 eV were 0.4 eV from measured ones on average, and anion vacancies' 0.2 eV."}, "notes": ["Charges from +2 to −2 were calculated, in a supercell of 48 atoms whose images lie 11.2 Å apart. There, at one mean-value k-point, away from Γ, VASP relaxed 14 defect structures with PBEsol, and then, with r²SCAN+rVV10, the best at each charge that the defect held. A relaxation stops, often at its first step in the second functional, once it is predicted to gain under 4 meV more in the first or 8 meV in the second, and that gain is counted. One that runs out of steps may have up to 50 meV left. The size correction (after Kumagai and Oba) uses a static permittivity of 10.0.", "An electron that might trap itself beside it wasn't sought. This Hg has no valence electron left to give once the defect's charge is 0, so at +2 the further holes are on the host's atoms. Only the nearest neighbours are listed, so longer bonds may be left out.", "The remaining notes are on the crystal's structure and ground state.", "The gap in r²SCAN+rVV10 is typically 20 to 30% too narrow, by our tests.", "With spin–orbit coupling a gap in r²SCAN+rVV10 is usually too narrow, so it needn't be nearer the real one than the gap without."], "caution": "Some of these results are doubtful; see the notes after them.", "values": {"host_band_gap_eV": 2.52, "stable_charges": [2, 0], "further_charges_may_be_stable": true, "transition_levels": [{"charges": "+2/0", "above_valence_band_eV": 0.26, "below_conduction_band_eV": 2.26}]}, "structure": {"cell": {"a": 6.459}, "sites": [["Mg", "3c", 0, 0.5, 0.5], ["Hg", "1a", 0, 0, 0], ["Te", "4e", 0.2538, 0.2538, 0.2538]], "relaxed_in": "r²SCAN+rVV10", "starting_structure": "a calculated one, made by putting other elements into a structure from the Materials Project or the Crystallography Open Database and relaxing it with the learned potential PET-OMat"}, "ground_state": {"method": "r²SCAN+rVV10", "program": "our DFT code", "energy_above_hull_meV_per_atom": 10, "magnetic_order": "none"}, "notes_on_the_results": {"notes": ["VASP then ran DD-RSH-CAM on two of the defect's structures and on the perfect cell, with the atoms held. Those are the states that were stable in r²SCAN or might become so, and the hybrid hasn't tested any other charge. The valence-band top is the perfect cell's highest level, moved by r²SCAN's step from its k-point to the true top, and the gap of 2.5 eV is DD-RSH-CAM's by our DFT code. These values leave out spin–orbit coupling, which narrows the ground state's gap by 0.24 eV. DD-RSH-CAM's share of exact exchange falls from 100% at short range to 16% at long range, which is the inverse of the crystal's electronic permittivity, and is half way between at 0.4 Å.", "As the Fermi level rises through the gap, the defect's charge goes from +2 to 0. (+2/0) lies 0.26 eV above the valence-band top and 2.26 eV below the conduction-band bottom. It takes more than one electron at once, and there the charge +1 lies at most 0.26 eV higher (which is what a free hole adds to the charge of 0), so the size of any negative U isn't known. No negative state was found to be stable in the gap.", "Counting from the valence-band top, the study from r²SCAN+rVV10's energies, in HSE06's gap of 2.0 eV, has no level in the gap.", "At a charge of 0, it has 4 Te at 2.81 Å, where Mg had 4 Te at 2.78 Å. At a charge of +2, it has 4 Te at 2.69 to 3.18 Å, where Mg had 4 Te at 2.78 Å, and lies 1.0 Å off the site, and 2 Te atoms have moved 0.8 to 0.9 Å towards the defect's site, and two Te have formed a bond of 2.87 Å.", "That near the valence-band top, and at so high a charge, (+2/0) may not lie in the gap at all, given the error of the correction for the cell's size."]}, "run_times": {"this_property": ["Our DFT code, r²SCAN DFPT permittivity and Born charges with their ground state (8 atoms, 54 k-points, further k-points of its own for the field's response): 50 s on 4 vCPUs (AMD EPYC).", "Our DFT code, RPA@r²SCAN dielectric matrix at one q-point with its ground state (8 atoms, 4 k-points, 1,124 empty bands, 150 eV screening cutoff): 26 s on 16 vCPUs (AMD EPYC).", "Our DFT code, DD-RSH-CAM single point (8 atoms, 32 k-points): 21 s on 16 vCPUs (AMD EPYC).", "Our DFT code, r²SCAN single point, 2 runs (8 atoms): 6 s (128 k-points) and 9 s (32 k-points) on 4 vCPUs (AMD EPYC).", "Our DFT code, r²SCAN single point with band energies, 3 runs (8 atoms): from 5 s (32 k-points, bands at 4 k-points) to 6 s (5×5×5 k-mesh, bands at 4 k-points) on 4 vCPUs, summing to 17 s.", "Our DFT code, HSE06 single point (8 atoms, 32 k-points): 12 s on 16 vCPUs (AMD EPYC).", "Our DFT code, r²SCAN DFPT Γ-point phonons, permittivity and Born charges with their ground state (8 atoms, 54 k-points, further k-points of its own for the field's response): 3.1 min on 4 vCPUs (Intel Xeon Platinum 8488C).", "pydefect, finite-size charge corrections, 14 runs: 2 to 3 s each on 4 vCPUs (AMD EPYC), summing to 31 s.", "Its runs, timed or not, include those on the perfect crystal, and the semilocal search for the defect's structures."]}}